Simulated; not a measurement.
{"formula": "Mg0.938Cu0.062O", "space_group": "Fm-3m", "property": "random alloy", "of": {"alloy": "Mg1-xCuxO", "x": 0.062}, "method": {"name": "r²SCAN on a special quasirandom cell of 64 atoms, at 0 K and without the entropy of mixing; the gap is HSE06's without spin–orbit coupling, from that cell's highest filled level to its lowest empty one", "program": "The DFT code, and icet 4.0 for the arrangement", "known_error": "In our tests on nine magnetic oxides of copper, HSE06's gap was always wider than the measured one, by 1.4 eV on average."}, "notes": ["The gap is that of one small arrangement, whose outermost levels may lie on a few atoms, so it can differ in a larger cell.", "In our tests two codes' mixing energies differed by up to 1.3 meV per atom, which here would be 0.04 eV in the interaction parameter.", "The cell's spins were started in the antiferromagnetic order that was found for CuO. No other start was tried, so a lower state may exist, and a real alloy's spins may be disordered. The mixing energy is taken from each end member's own lowest state, which for MgO has no moments.", "Without a U, r²SCAN's gap in a compound with moments on an open d shell can be several times too narrow, or missing.", "HSE06 can hold up the moments of an open d shell, and open a false gap in a compound that is really a metal, or make a real gap far too wide.", "r²SCAN can choose the wrong magnetic order for an end member, or give one to a crystal that really has none.", "The cell holds only 2 Cu atoms, so it is a rough stand-in for a random alloy.", "The distances are means over each shared site's 6 nearest atoms.", "The formation energy is relative to fcc Cu, hcp Mg and O₂ molecules."], "caution": "Some of these results are doubtful; see the notes after them.", "structure": {"cell": {"a": 4.207}, "sites": [[{"Mg": 0.938, "Cu": 0.062}, "4a", 0, 0, 0], ["O", "4b", 0.5, 0.5, 0.5]], "relaxed_in": "r²SCAN", "starting_structure": "one between the relaxed MgO and CuO, both begun in the structure of MgO, which is a measured one from the Crystallography Open Database"}, "values": {"band_gap_eV": 3.46, "mixing_energy_meV_per_atom": 6.9, "interaction_parameter_eV_per_shared_site": 0.235, "formation_energy_eV_per_atom": -2.817, "net_spin_moment_μB_per_atom": 0.0, "mean_sizes_of_spin_moments_in_atomic_spheres_μB": {"Cu": 0.68}, "density_g_per_cm3": 3.82, "volume_Å3_per_atom": 9.31, "volume_above_vegards_law_percent": 0.2, "mean_nearest_neighbour_distances_Å": {"Mg–O": 2.1, "Cu–O": 2.13}}, "ground_state": {"method": "r²SCAN", "program": "dft", "energy_above_hull_meV_per_atom": 18}, "notes_on_the_results": {"notes": ["By a learned potential, CuO would distort in this structure and gain 95 meV per atom. Its energy and volume leave that out, while the alloy's cell was free to distort, so the mixing energy may be too low, and the departure from Vegard's law may be the distortion's.", "Among measured and predicted phases the hull is of MgO (Fm-3m) and CuO (C2/c), and lies 11 meV per atom below the end members in this structure, from which the mixing energy is taken.", "The search for the arrangement kept half of the Cu atoms on the sites of each direction of spin, as a random alloy has them on average.", "The structure is the supercell's average, in MgO's symmetry, and the atoms lie up to 0.13 Å from its sites. A learned potential took the relaxation's first steps, and DFT finished it."]}, "run_times": {"this_property": ["r²SCAN single point, 2 runs (2 atoms): 5 s (8×8×8 k-mesh, spin-polarised) and 6 s (2,000 k-points) on 4 vCPUs (Intel Xeon).", "r²SCAN single point (64 atoms, 288 k-points, spin-polarised): 9.2 min on 16 vCPUs (Intel Xeon).", "r²SCAN relaxation (2 atoms, 8×8×8 k-mesh, 4 steps): 5 s on 4 vCPUs (Intel Xeon).", "r²SCAN relaxation (64 atoms, 75 k-points, spin-polarised, 5 steps): 6.4 min on 16 vCPUs (Intel Xeon).", "r²SCAN single point with band energies, 2 runs (2 atoms, 8×8×8 k-mesh): 3 s (bands at 2 k-points) and 6 s (bands at 108 k-points) on 4 vCPUs (Intel Xeon).", "r²SCAN single point with band energies, 2 runs (64 atoms, 288 k-points, spin-polarised): 18 min (bands at 149 k-points) and 29 min (bands at 104 k-points) on 16 vCPUs (Intel Xeon).", "The learned potential PET-MAD, first guess at the structure, which DFT may not use (2 atoms): 9 s on 4 vCPUs (AMD EPYC).", "r²SCAN single point, 10 runs: from 4 s (2 atoms, 10×10×10 k-mesh, light settings) to 9 s (8 atoms, 256 k-points, spin-polarised, light settings) on 4 vCPUs (Intel Xeon), summing to 68 s.", "r²SCAN single point (8 atoms, 3,456 k-points, spin-polarised): 7 s on 16 vCPUs (AMD EPYC).", "r²SCAN relaxation, 5 runs (2 atoms): from 9 s (17×17×17 k-mesh, 4 steps) to 18 s (24×24×24 k-mesh, spin-polarised, 2 steps) on 4 vCPUs (Intel Xeon), summing to 65 s.", "r²SCAN relaxation (8 atoms, 486 k-points, spin-polarised, 7 steps): 14 s on 16 vCPUs (Intel Xeon).", "r²SCAN single point with band energies (8 atoms, 3,456 k-points, bands at 270 k-points, spin-polarised): 9 s on 16 vCPUs (AMD EPYC).", "The learned potential PET-OMat, relaxations of the shaken end members, with the choice of their supercell (64 atoms): 2.1 min on 4 vCPUs (AMD EPYC).", "icet and the learned potential PET-OMat, search for a special quasirandom structure, and its relaxation to start DFT from, 2 runs (64 atoms): 30 to 45 s each on 4 vCPUs (AMD EPYC).", "HSE06 single point with band energies (64 atoms, 12 k-points, bands at 6 k-points, spin-polarised): 5.3 min on 32 vCPUs (Intel Xeon).", "Together these used 20 vCPU-hours.", "Its runs, timed or not, include those on its pure end members."]}}